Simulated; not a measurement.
{"formula": "Na4BeAlSi4O12Cl", "space_group": "I-4", "property": "Seebeck coefficient against doping and temperature", "of": {"carriers": "electrons"}, "method": {"name": "Boltzmann equation at a constant relaxation time, on r²SCAN's bands with spin–orbit coupling", "program": "The DFT code and BoltzTraP2 26.3.1", "known_error": "In our only tests with gaps over 1 eV in r²SCAN, on three oxides and TiCoSb, whose gaps reach 2.2 eV, it fell short of all 14 measured coefficients, typically by a third."}, "notes": ["BoltzTraP2 interpolated the bands from 68 k-points that symmetry leaves distinct, and misses further points near the edges by about 1 meV.", "Each mass is that of one parabolic band with as many electrons and the same conductivity or Seebeck coefficient.", "The values without an axis are for grains of all orientations side by side.", "While one sign of carrier conducts, the coefficient depends on how the relaxation time changes with energy, and not on its length. The second set of values has scattering in proportion to the density of states, which in doped crystals missed measurements by more, nearly always falling short, and sometimes had the wrong sign.", "The highest power factor is sought among the dopings of 10¹⁷ to 10²¹ per cm³ that give the coefficient the carriers' own sign, and leave the Fermi level within 0.5 eV of the gap.", "Doping only moves the Fermi level in the static crystal's bands, which is crude at 10²¹ per cm³. Phonon drag and polarons are left out, and whether the crystal can be so doped or so heated isn't calculated.", "The remaining notes are on the crystal's structure and ground state.", "The gap in r²SCAN is typically 20 to 30% too narrow, by our tests."], "caution": "Some of these results are doubtful; see the notes after them.", "structure": {"cell": {"a": 8.623, "c": 8.869}, "sites": [["Na", "8g", 0.1543, 0.3015, 0.0677], ["Be", "2a", 0, 0, 0], ["Al", "2b", 0, 0, 0.5], ["Si", "8g", 0.0141, 0.2464, 0.7541], ["O", "8g", 0.0385, 0.8474, 0.8992], ["O", "8g", 0.0783, 0.1476, 0.6125], ["O", "8g", 0.1329, 0.6508, 0.6909], ["Cl", "2c", 0, 0.5, 0.25]], "relaxed_in": "r²SCAN", "starting_structure": "a measured one from the Crystallography Open Database"}, "values": {"net_doping_per_cm3": [1e+18, 1e+19, 1e+20, 1e+21], "seebeck_coefficient_microvolt_per_K": {"300 K": [-407, -216, -70, null], "600 K": [-497, -301, -126, null], "900 K": [-550, -353, -168, null]}, "seebeck_coefficient_with_scattering_by_density_of_states_microvolt_per_K": {"300 K": [-358, -173, -46, null], "600 K": [-449, -255, -91, null], "900 K": [-501, -305, -127, null]}, "seebeck_coefficient_by_axis_microvolt_per_K": {"a": {"300 K": [-407, -216, -70, null], "600 K": [-497, -301, -126, null], "900 K": [-550, -353, -168, null]}, "c": {"300 K": [-407, -216, -70, null], "600 K": [-497, -301, -126, null], "900 K": [-550, -353, -168, null]}}, "conductivity_over_relaxation_time_1e18_per_ohm_m_s": {"300 K": [0.055, 0.54, 5.3, null], "600 K": [0.054, 0.53, 5.2, null], "900 K": [0.052, 0.52, 5.1, null]}, "conductivity_over_relaxation_time_by_axis_1e18_per_ohm_m_s": {"a": {"300 K": [0.055, 0.54, 5.3, null], "600 K": [0.053, 0.53, 5.2, null], "900 K": [0.052, 0.52, 5.1, null]}, "c": {"300 K": [0.055, 0.54, 5.3, null], "600 K": [0.054, 0.53, 5.2, null], "900 K": [0.053, 0.52, 5.2, null]}}, "fermi_level_above_the_conduction_band_bottom_eV": {"300 K": [-0.06, 0.01, 0.15, null], "600 K": [-0.17, -0.04, 0.13, null], "900 K": [-0.3, -0.12, 0.11, null]}, "conductivity_mass_in_electron_masses": {"300 K": [0.52, 0.52, 0.53, null], "600 K": [0.53, 0.53, 0.54, null], "900 K": [0.54, 0.54, 0.55, null]}, "seebeck_mass_in_electron_masses": {"300 K": [0.51, 0.51, 0.52, null], "600 K": [0.51, 0.51, 0.52, null], "900 K": [0.52, 0.52, 0.52, null]}, "highest_power_factor_over_relaxation_time_1e10_W_per_m_K2_s": {"300 K": 3.0, "600 K": 8.3, "900 K": 15}, "doping_at_that_power_factor_per_cm3": {"300 K": 3e+19, "600 K": 9e+19, "900 K": 2e+20}, "seebeck_coefficient_at_that_power_factor_microvolt_per_K": {"300 K": -130, "600 K": -131, "900 K": -136}, "gap_of_these_bands_eV": 5.34}, "ground_state": {"method": "r²SCAN", "program": "dft", "energy_above_hull_meV_per_atom": 0, "magnetic_order": "none"}, "notes_on_the_results": {"notes": ["The bands have a gap of 5.34 eV, against a gap of 5.34 eV without spin–orbit coupling.", "Within 0.3 eV of their bottom, the conduction bands have minima at Γ (one valley).", "A null Seebeck coefficient at one doping is where the Fermi level would lie over 0.5 eV beyond the gap, which wasn't calculated.", "The remaining notes are on the crystal's structure and ground state.", "Learned potentials relaxed some other structures of this formula and put them higher, and DFT didn't calculate them, so one may still be lower."]}, "run_times": {"this_property": ["r²SCAN+SOC single point with band energies, 3 runs (23 atoms, 3×3×3 k-mesh): from 17 s (bands at 20 k-points) to 50 s (bands at 64 k-points) on 16 vCPUs (AMD EPYC), summing to 88 s.", "BoltzTraP2, band interpolation and Boltzmann transport (23 atoms, 28 bands, 68 irreducible k-points): 9 s on 4 vCPUs (Intel Xeon).", "BoltzTraP2, band interpolation and search for valleys (23 atoms, 28 bands, 68 irreducible k-points): 2 s on 4 vCPUs (Intel Xeon).", "Together these used 24 vCPU-minutes."]}}